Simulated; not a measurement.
{"formula": "CaTe2O5", "space_group": "P2_1/c", "property": "relaxed structure and ground state", "method": {"name": "HSEsol", "program": "dft", "in_general": "The crystal is relaxed with density functional theory in a plane-wave PAW code, using HSEsol, a hybrid of PBEsol with a quarter of exact exchange at short range, with spin. DFT starts from a learned potential's guess (PET-MAD or PET-OMat) where that lies near the starting structure, and from the starting structure too where the guess goes far. A few collinear magnetic orders are tried wherever a moment survives, and the relaxation keeps the starting symmetry unless such an order lowers it. All this is at 0 K, for perfectly ordered crystals, without zero-point energy, spin–orbit coupling, a Hubbard U or long-range dispersion forces. Here r²SCAN relaxes each crystal first and searches its magnetic orders. HSEsol then relaxes it again on a coarser k-mesh, and its energy is corrected to the usual mesh by the change that r²SCAN shows between the two. In HSE06, where we tested it, that leaves an error of about 2 meV per atom in an insulator, and up to 20 in a metal. Where both functionals give a crystal no moments and a gap of over 0.15 eV, and r²SCAN shows that the coarser mesh displaces its structure, that is corrected in the same way.", "caveats": ["HSEsol keeps HSE06's screening length, which HSE06's authors chose partly by its agreement with 13 solids' measured band gaps, and this crystal may have been among them."]}, "structure": {"cell": {"a": 9.381, "b": 5.684, "c": 10.957, "beta": 114.69}, "sites": [["Ca", "4e", 0.0225, 0.2006, 0.1394], ["Te", "4e", 0.2621, 0.6815, 0.2224], ["Te", "4e", 0.3494, 0.1427, 0.4898], ["O", "4e", 0.1185, 0.6422, 0.5868], ["O", "4e", 0.1401, 0.5097, 0.2863], ["O", "4e", 0.2058, 0.5244, 0.8447], ["O", "4e", 0.2262, 0.0865, 0.5976], ["O", "4e", 0.4787, 0.6055, 0.0911]], "relaxed_in": "HSEsol", "starting_structure": "a measured one from the Crystallography Open Database", "before_relaxation": {"space_group": "P2_1/c", "cell": {"a": 9.382, "b": 5.709, "c": 11.132, "beta": 115.11}, "sites": [["Ca", "4e", 0.0191, 0.2031, 0.139], ["Te", "4e", 0.264, 0.678, 0.2205], ["Te", "4e", 0.3491, 0.1447, 0.4904], ["O", "4e", 0.1183, 0.6442, 0.5884], ["O", "4e", 0.1455, 0.5105, 0.2882], ["O", "4e", 0.203, 0.5176, 0.8467], ["O", "4e", 0.2264, 0.0903, 0.5982], ["O", "4e", 0.4774, 0.6062, 0.0903]]}}, "values": {"volume_Å3_per_atom": 16.59, "density_g_per_cm3": 4.7, "formation_energy_eV_per_atom": -1.693, "band_gap_eV": 4.66, "least_direct_gap_eV": 4.78, "magnetic_order": "none"}, "measured": ["Measured at an unlisted temperature: a = 9.382 Å, b = 5.709 Å, c = 11.132 Å and β = 115.11° (Weil and Stöger, Acta Crystallographica C, 2008; COD 2016767). The relaxed volume is 1.7% smaller. In the measured cell, the relaxed fractional coordinates put every atom within 0.06 Å of its measured place."], "notes_on_the_results": {"notes": ["Relaxed CaTe₂O₅: space group P2_1/c, 32 atoms in the primitive cell, 16.59 Å³ per atom, 4.70 g/cm³", "Neighbours: Ca has 7 O at 2.28 to 2.71 Å. Te1 has 4 O (3 at 1.83 to 1.98 and 1 at 2.34 Å). Te2 has 4 O at 1.86 to 2.15 Å. O1 and O2 have 1 Te at 1.83 to 1.85 Å and 2 Ca at 2.28 to 2.33 Å. O3 has 2 Te at 1.86 and 2.34 Å and 2 Ca at 2.53 and 2.71 Å. O4 has 2 Te at 1.98 and 1.99 Å (124° apart) and 1 Ca at 2.46 Å. O5 has 2 Te at 1.89 and 2.15 Å (104° apart). The shortest Ca–Ca distance is 3.69 Å.", "Formation energy: −1.693 eV per atom, from fcc Ca (space group Fm-3m), trigonal Te (space group P3_121) and O₂ molecules.", "Magnetism: no moments.", "r²SCAN had relaxed the crystal to 17.09 Å³ per atom.", "Band gap (HSEsol): 4.66 eV, indirect, from a point near k = (0.5, 0.25, 0) to Γ. The least direct gap is 4.78 eV, at Γ. On this structure r²SCAN's gap is 3.92 eV, and its least direct gap is 4.01 eV. Here k is in the reciprocal axes of the conventional cell."]}, "run_times": {"this_calculation": ["The learned potential PET-MAD, first guess at the structure, which DFT may not use (32 atoms): 17 s on 4 vCPUs (AMD EPYC).", "r²SCAN single point, 3 runs (32 atoms): from 13 s (80 k-points) to 27 s (16 k-points, spin-polarised) on 16 vCPUs, summing to 54 s.", "r²SCAN single point (32 atoms, 9 k-points): 8 s on 4 vCPUs (Intel Xeon).", "r²SCAN relaxation (32 atoms, 16 k-points, 8 steps): 57 s on 16 vCPUs (AMD EPYC).", "HSEsol relaxation (32 atoms, 9 k-points, 7 steps): 11 min on 16 vCPUs (Intel Xeon).", "r²SCAN single point with band energies, 3 runs (32 atoms, 24 k-points): from 9 s (bands at 27 k-points) to 28 s (bands at 56 k-points) on 16 vCPUs, summing to 49 s.", "HSEsol single point with band energies (32 atoms, 12 k-points, bands at 1 k-point): 93 s on 16 vCPUs (AMD EPYC).", "Together these used 4.1 vCPU-hours."]}}